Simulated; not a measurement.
{"formula": "V2SeS3", "space_group": "C2/m", "property": "magnetic ordering temperature, exchange couplings and magnons", "method": {"name": "r²SCAN linear response, with a classical Monte Carlo", "program": "The DFT code and UppASD 6.0.2"}, "notes": ["The spins are turned slightly, with all the electrons free to relax, and the energy is mapped on E = −Σ J e·e over pairs of unit vectors, so a positive J favours parallel spins.", "The Curie–Weiss temperature is much rougher than an ordering temperature, and can have the wrong sign where couplings compete.", "A coupling's neighbours are the number of such pairs that an atom of its first site has, on average.", "An element's sites are numbered as they come in the structure.", "The remaining notes are on the crystal's structure and ground state.", "Without a U, r²SCAN+rVV10 can turn an insulating sulfide or selenide with moments into a metal, as r²SCAN did GaV₄S₈ in our tests, though most such metals had no gap in HSE06 either.", "r²SCAN+rVV10 can give a metal moments that are too large, or that the real one lacks, and can choose the wrong order."], "caution": "Some of these results are doubtful; see the notes after them.", "values": {"curie_temperature_K": 317, "mean_field_temperature_K": 621, "curie_weiss_temperature_K": 610, "model_keeps_the_order": true, "magnon_bandwidth_meV": 463, "mean_spins_with_what_they_induce_μB": {"V1": 0.98, "V2": 1.08}, "chief_couplings": [{"pair": "V2–V2", "distance_Å": 3.12, "neighbours": 2, "J_meV": 55.2}, {"pair": "V2–V2", "distance_Å": 3.26, "neighbours": 2, "J_meV": 21.5}, {"pair": "V1–V1", "distance_Å": 3.15, "neighbours": 2, "J_meV": 45.0}, {"pair": "V1–V1", "distance_Å": 3.26, "neighbours": 2, "J_meV": 15.6}, {"pair": "V1–V2", "distance_Å": 3.47, "neighbours": 2, "J_meV": 3.9}, {"pair": "V1–V2", "distance_Å": 5.77, "neighbours": 2, "J_meV": 3.6}, {"pair": "V1–V2", "distance_Å": 6.41, "neighbours": 2, "J_meV": 1.1}]}, "structure": {"cell": {"a": 15.304, "b": 3.262, "c": 11.476, "beta": 127.67}, "sites": [["V", "4i", 0.2517, 0, 0.3841], ["V", "4i", 0.2471, 0, 0.8819], ["Se", "4i", 0.377, 0, 0.8127], ["S", "4i", 0.1298, 0, 0.9435], ["S", "4i", 0.1302, 0, 0.445], ["S", "4i", 0.3621, 0, 0.3009]], "relaxed_in": "r²SCAN+rVV10", "starting_structure": "a calculated one from the Alexandria database"}, "ground_state": {"method": "r²SCAN+rVV10", "program": "dft", "energy_above_hull_meV_per_atom": 61, "magnetic_order": "ferromagnetic", "kind_of_order_is_decided_in_this_method": false}, "notes_on_the_results": {"notes": ["In this calculation it is a metal. The moment on Se (0.13 μB) counts as induced, and not as a spin. Induced moments are by Hirshfeld's partitioning.", "All of one atom's couplings add up to: V1 +145, V2 +169 meV. The model fades them out between 12 and 24 Å, and each sum is of the faded ones, though the chief couplings are given whole.", "In the model this order is stable against every small turn, so no spiral, canting or other order lies lower.", "In one direction its order has next to no stiffness, since its layers or chains are hardly coupled or since couplings cancel, and a lone layer or chain of such spins never quite orders. So the Monte Carlo's figure is only an estimate: the temperature at which the order spreads across the finite sample that was simulated, or across one of its layers. Whether and where the real crystal orders would depend on its anisotropy and on quantum fluctuations, which are left out.", "The magnons are from linear spin-wave theory without anisotropy, and the stiffness D of ħω = Dq² is 488 meV Å², the geometric mean of three principal values that run from 110 to 1200. That is an exchange stiffness A of 3.5 pJ/m. But the long waves depend too much on distant couplings for that to be given as a value. The higher magnons would be broadened by the electrons' spin flips. The model holds these small moments at a fixed size, so its magnons may be far off.", "The response is on a k-mesh of 400 points, with a smearing of 0.1 eV.", "Moments this small change their size as they turn, which the model leaves out, so the temperatures may be wrong by a factor of two or more.", "A metal's distant couplings converge slowly. In our test on 142 metals of up to 16 atoms, by the force theorem, a k-mesh 1.5 times as fine, with the couplings faded out by 36 Å, changed the mean-field temperature by a median 1%. It changed those stiffnesses and magnon speeds that we would give as values by a median 3%, and one in ten by over 14%, and it reversed the order's stability against small turns in 9 of the metals.", "The remaining notes are on the crystal's structure and ground state.", "The magnetic order is undecided, since the lowest states are too close to rank with confidence."]}, "run_times": {"this_property": ["r²SCAN single point (12 atoms, 81 k-points, spin-polarised, light settings): 10 s on 4 vCPUs (AMD EPYC).", "r²SCAN single point with exchange couplings (12 atoms, 400 k-points, spin-polarised): 3.8 min on 16 vCPUs (Intel Xeon).", "UppASD, classical Heisenberg Monte Carlo temperature scan with the model's ground state and spin waves (4 spins and 2,020 couplings per cell, supercells of some thousands of spins): 6.7 min on 2 vCPUs (AMD EPYC).", "Together these used 75 vCPU-minutes."]}}